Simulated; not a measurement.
{"capacitor": "A film of tetragonal (P4mm) PbZr₀.₅Ti₀.₅O₃ (001), 16 cation planes thick, ending in (Zr,Ti)O₂ below and PbO above, at the polar bulk's lattice, between Rh(001) electrodes", "model": "It's a periodic stack at 0 K, which starts as one domain with abrupt, coherent interfaces, though the search may move their outermost anions. One slab of the electrode joins the film's top to the next image's bottom, which shorts the capacitor. The cell's area is 31.8 Å², each plane has 2 of the film's cations, and the electrodes are strained onto it. The alloy is one ordered arrangement, with the same composition in every layer, so its gap can differ from a random alloy's. All but three planes at each face of the film move sideways as one, so in its middle the octahedra can't tilt, nor the film polarise in its plane. Each electrode is centred on the fourfold axis of a simple perovskite's cell, and the stack is held to whatever symmetry it has.", "method": "Plane-wave PAW DFT in VASP 6.6.1 at 520 eV, with 8 irreducible k-points, Gaussian smearing of 0.15 eV and no spin. For each face the learned potential PET-MAD proposed structures, from the registries that keep a simple perovskite's fourfold axis, at one orientation of the electrode. Where it found several low ones, they were ranked by three DFT steps each, in a film of 9 cation planes whose middle was held as in the bulk. The whole stack's atoms and its third cell vector were then relaxed in r²SCAN+rVV10, with PET-MAD proposing the steps. Every other method is a single point on that structure. A barrier is the distance from the Fermi level to the film's band edge, extrapolated to its outermost cations along the straight line of the electrostatic potential at its middle's atoms, whose slope is the field. In a polar (001) fluorite that line is fitted with a tail from each face, which falls to 31% a plane, so its field is the one that the middle would have without the faces' distortions. r²SCAN+rVV10's edges are those of a crystal that repeats the film's middle, on a Γ-centred mesh and without spin–orbit coupling. Each other method's edges are those, moved by its difference from r²SCAN+rVV10 in the bulk. r²SCAN+rVV10, PBEsol, LDA and RPBE, whose gaps are too small, are each self-consistent in the whole stack, as is TASK, whose gap is wider. The values with HSE06's edges keep r²SCAN+rVV10's potential and Fermi level in the stack. HSE06's shift of the bulk's edges is calculated with the PAW file Pb_d, and everything else with Pb_d_GW. The polarisation is the Berry phase of the crystal that repeats the middle, and the displacement field adds the electrons' response to the film's field, by PBEsol's optical permittivity. A layer's offset is null where it lacks a fifth or more of the bulk's anions. A contact is a pair within 1.2 times the sum of its covalent radii, and isn't a bond where anions lie between two metals.", "known_errors": "These ideal interfaces miss our marks against measured ones, which are rough, oxidised and full of defects. Our 52 barriers with HSE06's edges are a mean of 0.6 eV (28%) off, counting three that we couldn't calculate as wholly wrong, and their changes between electrodes 0.47 eV (94%), with 71% of signs right. In GaN the Fermi level always came out too near the valence band, by up to 1.2 eV. In our own tests, HSE06 in the whole stack differed from its edges alone by a mean of 0.15 eV, and by up to 0.7 (25%). An electrode twice as thick moved two stacks' barriers by up to 0.07 eV (3%), and Quantum ESPRESSO matched VASP's PBEsol barriers to a mean of 0.01 eV (under 1%). The barriers' changes on switching also miss our mark. Eight are a mean of 0.7 eV (130%) from measured ones, which is worse than guessing no change. SrRuO₃'s screening length on BaTiO₃ is 2.1 and 3.4 times two measured ones. An electrode twice as thick moved two stacks' changes by 0.05 eV (14 and 10%). The four built-in voltages that we checked against measurements were a mean of 1.3 V (about 190%) off, and two had the wrong sign. These energies have no measured values to be checked against. Faces of nearly the same energy can have very different barriers, and the search can miss a lower one. Between HfO₂, Hf₀.₅Zr₀.₅O₂ and ZrO₂ on one electrode, beyond the usual shift between those films, 30% of the barriers differed by over 0.25 eV (14% of their mean), and the worst by 2.5 eV, which can reverse the change on switching. So such a difference may come from the face that was found, and not from the film or electrode.", "numerical_checks": {"polarised_upwards": "The relaxation took 8 DFT points, and left a largest force of 0.013 eV/Å. A single point with spin kept some moments, but changed the energy by under 0.005 eV a cell, which is too little to tell whether the stack is magnetic. A finer k-mesh moves PBEsol's barriers by up to 0.014 eV (0.6% of its gap), and the voltage across the film from -0.212 to -0.204 V (by 4%).", "polarised_downwards": "The relaxation took 10 DFT points, and left a largest force of 0.013 eV/Å. A single point with spin ended with no moment over 0.05 µB. A finer k-mesh moves PBEsol's barriers by up to 0.004 eV (0.2% of its gap), and the voltage across the film from 0.429 to 0.425 V (by 1%)."}, "doubts": ["The electrode is strained by up to 6.0%.", "Some of these results are doubtful; see the notes after them."], "the_film's_bulk": {"lattice": "stress-free", "atoms_in_its_cell": 10, "that_cell's_r²SCAN+rVV10_edges_A": [5.64, 5.64, 4.257], "angles_deg": [90.0, 90.0, 90.0], "gaps_eV": {"r²SCAN+rVV10": 2.8, "PBEsol": 2.39, "LDA": 2.34, "RPBE": 2.49, "TASK": 3.41, "HSE06": 3.51}, "the_polar_phase's_r²SCAN+rVV10_polarisation_across_the_film_uC_per_cm2": 84.5, "its_PBEsol_optical_permittivity": 6.25}, "the_electrodes": {"crystal": "fcc Rh", "face": "Rh(001)", "r²SCAN+rVV10_bulk_a_b_c_A": [3.795, 3.795, 3.795], "principal_strains_to_fit_the_film_percent": [-6.0, -6.0], "atomic_planes": 5, "atoms_in_its_first_plane": {"Rh": 5}}, "on_switching": {"about": "Each electrode starts from one registry in both polarities, but this stack has no rotation axis to hold it, so its faces can slide and distort as they relax. The effective screening length is ε₀ times the barrier's change over the displacement field's, and is negative where that bonding outweighs the imperfect screening.", "the_bottom_electrode": {"electron_barrier_with_the_polarisation_pointing_away_less_towards_it_eV": {"r²SCAN+rVV10": 0.75, "PBEsol": 0.66, "LDA": 0.66, "RPBE": 0.68, "TASK": 0.87, "the_methods_agree_in_sign": "yes", "PBEsol_on_a_finer_k-mesh": 0.66}, "r²SCAN+rVV10_effective_screening_length_A": 0.04}, "the_top_electrode": {"electron_barrier_with_the_polarisation_pointing_away_less_towards_it_eV": {"r²SCAN+rVV10": -0.07, "PBEsol": -0.02, "LDA": -0.01, "RPBE": 0.0, "TASK": -0.06, "the_methods_agree_in_sign": "too close to tell", "PBEsol_on_a_finer_k-mesh": -0.04}, "r²SCAN+rVV10_effective_screening_length_A": -0.004}, "built-in_voltage_as_the_top's_electron_barrier_less_the_bottom's_interpolated_to_no_displacement_field_V": {"r²SCAN+rVV10": 0.08, "PBEsol": 0.11, "LDA": 0.11, "RPBE": 0.1, "TASK": 0.05, "the_methods_agree_in_sign": "yes"}, "mean_of_the_two_electron_barriers_upwards_less_downwards_eV": {"r²SCAN+rVV10": 0.41, "PBEsol": 0.34, "LDA": 0.33, "RPBE": 0.34, "TASK": 0.47, "the_methods_agree_in_sign": "yes"}, "energy_polarised_upwards_less_downwards_J_per_m2": {"r²SCAN+rVV10": -0.82, "PBEsol": -0.72, "LDA": -0.62, "RPBE": -1.01, "the_methods_agree_in_sign": "yes", "PBEsol_on_a_finer_k-mesh": -0.74}, "r²SCAN+rVV10_voltage_on_the_top_electrode_that_would_make_both_equally_stable_to_first_order_V": 0.5}, "polarised_upwards": {"outcome": "It stays polar, with 98% of the bulk's polarisation across its middle.", "between_the_outermost_cation_planes_A": 32.14, "barriers_at_the_bottom_and_top_eV": {"HSE06's edges on r²SCAN+rVV10's line-up": {"for_electrons": [1.83, 1.56], "for_holes": [1.69, 1.95]}, "r²SCAN+rVV10": {"for_electrons": [1.52, 1.26], "for_holes": [1.29, 1.55]}, "PBEsol": {"for_electrons": [1.25, 1.03], "for_holes": [1.15, 1.36]}, "LDA": {"for_electrons": [1.2, 0.98], "for_holes": [1.15, 1.36]}, "RPBE": {"for_electrons": [1.3, 1.05], "for_holes": [1.19, 1.44]}, "TASK": {"for_electrons": [1.8, 1.44], "for_holes": [1.61, 1.97]}, "PBEsol_on_a_finer_k-mesh": {"for_electrons": [1.25, 1.05], "for_holes": [1.14, 1.35]}}, "upward_field_in_the_film_MV_per_cm": {"r²SCAN+rVV10": -0.8, "PBEsol": -0.7, "LDA": -0.7, "RPBE": -0.8, "TASK": -1.1}, "r²SCAN+rVV10_in_the_middle": {"upward_polarisation_of_its_structure_at_no_field_uC_per_cm2": 83.1, "upward_displacement_field_uC_per_cm2": 82.7, "strain_across_the_film_percent": -0.1}, "r²SCAN+rVV10_cation_planes_from_the_bottom": {"height_A": [0.0, 2.31, 4.24, 6.58, 8.49, 10.83, 12.74, 15.09, 17.0, 19.34, 21.25, 23.59, 25.5, 27.83, 29.72, 32.14], "cations'_offset_above_their_layer's_anions_A": [0.33, 0.45, 0.36, 0.47, 0.35, 0.47, 0.35, 0.47, 0.35, 0.47, 0.35, 0.47, 0.35, 0.46, 0.35, 0.52], "that_offset_in_the_bulk_A": [0.36, 0.48, 0.36, 0.48, 0.36, 0.48, 0.36, 0.48, 0.36, 0.48, 0.36, 0.48, 0.36, 0.48, 0.36, 0.48], "states_at_the_Fermi_level_per_eV_and_cation": [0.068, 0.0064, 0.0018, 0.00014, 6.3e-05, 5.3e-06, 3.4e-06, 3.8e-07, 1.4e-06, 1.7e-06, 2.3e-05, 5.6e-05, 0.00066, 0.0031, 0.025, 0.15], "cations'_mean_Bader_charge_e": [2.37, 1.41, 2.45, 1.4, 2.46, 1.4, 2.46, 1.4, 2.46, 1.4, 2.46, 1.4, 2.46, 1.4, 2.46, 0.95]}, "r²SCAN+rVV10_interfaces": {"bottom": {"outermost_cations_to_the_electrode's_first_plane_A": 2.43, "that_plane's_buckling_A": 0.41, "outermost_non-metals'_heights_beyond_those_cations_A": {"O": [0.32, 0.32, 0.33, 0.33]}, "contacts_from_the_film_to_the_electrode": [{"pair": "O–Rh", "per_nm2": 12.6, "shortest_and_mean_A": [2.06, 2.07]}, {"pair": "Zr–Rh", "per_nm2": 15.7, "shortest_and_mean_A": [2.7, 3.23]}, {"pair": "Ti–Rh", "per_nm2": 12.6, "shortest_and_mean_A": [3.0, 3.01]}], "Bader_charge_of_the_electrode's_nearer_half_e_per_nm2": 1.89, "outermost_non-metals'_mean_Bader_charges_e": {"O": -1.16}, "search": "PET-MAD relaxed 2 structures, and DFT tried 2. In J/m² over the chosen one, as the mean of both polarities, they had 0.05, 0.00 in r²SCAN+rVV10, roughly, and -0.01, 0.00 on PET-MAD."}, "top": {"outermost_cations_to_the_electrode's_first_plane_A": 2.33, "that_plane's_buckling_A": 0.89, "outermost_non-metals'_heights_beyond_those_cations_A": {"O": [-0.66, -0.37]}, "contacts_from_the_film_to_the_electrode": [{"pair": "O–Rh", "per_nm2": 3.1, "shortest_and_mean_A": [2.0, 2.0]}, {"pair": "Pb–Rh", "per_nm2": 25.2, "shortest_and_mean_A": [2.76, 3.04]}], "Bader_charge_of_the_electrode's_nearer_half_e_per_nm2": -1.18, "outermost_non-metals'_mean_Bader_charges_e": {"O": -1.16}, "search": "PET-MAD relaxed 2 structures, and DFT tried 2. In J/m² over the chosen one, as the mean of both polarities, they had 0.00, 0.18 in r²SCAN+rVV10, roughly, and 0.00, 0.20 on PET-MAD."}}, "r²SCAN+rVV10_structure": {"formula": "Ti8O48Zr8Pb16Rh25", "cell_A": [[5.64, 0.0, 0.0], [0.0, 5.64, 0.0], [-1.128, 2.256, 45.116]], "only_these_atoms_are_printed": "those from 0.7 Å inside the outermost cations' planes to 3.7 Å outside", "atoms_x_y_z_A": "Rh 2.83 5.60 -2.75; Rh 1.71 2.15 -2.36; Rh 0.62 4.49 -2.35; Rh 3.94 3.41 -2.34; Rh 5.03 1.08 -2.34; O 1.06 4.45 -0.33; O 1.65 1.75 -0.33; O 4.59 1.15 -0.32; O 3.99 3.85 -0.32; Zr 2.82 5.63 -0.05; Ti 0.00 2.81 0.05; O 0.15 2.98 31.47; O 2.68 5.62 31.77; Pb 2.62 2.77 32.13; Pb 5.57 5.43 32.14; Rh 2.82 5.60 33.76; Rh 3.93 3.44 34.64; Rh 4.97 1.07 34.65; Rh 1.69 2.11 34.65; Rh 0.66 4.48 34.65"}}, "polarised_downwards": {"outcome": "It stays polar, with 97% of the bulk's polarisation across its middle.", "between_the_outermost_cation_planes_A": 31.65, "barriers_at_the_bottom_and_top_eV": {"HSE06's edges on r²SCAN+rVV10's line-up": {"for_electrons": [1.08, 1.49], "for_holes": [2.43, 2.02]}, "r²SCAN+rVV10": {"for_electrons": [0.78, 1.18], "for_holes": [2.03, 1.62]}, "PBEsol": {"for_electrons": [0.59, 1.02], "for_holes": [1.8, 1.37]}, "LDA": {"for_electrons": [0.54, 0.97], "for_holes": [1.8, 1.37]}, "RPBE": {"for_electrons": [0.62, 1.05], "for_holes": [1.87, 1.44]}, "TASK": {"for_electrons": [0.93, 1.38], "for_holes": [2.48, 2.02]}, "PBEsol_on_a_finer_k-mesh": {"for_electrons": [0.59, 1.01], "for_holes": [1.8, 1.38]}}, "upward_field_in_the_film_MV_per_cm": {"r²SCAN+rVV10": 1.3, "PBEsol": 1.4, "LDA": 1.4, "RPBE": 1.4, "TASK": 1.4}, "r²SCAN+rVV10_in_the_middle": {"upward_polarisation_of_its_structure_at_no_field_uC_per_cm2": -81.7, "upward_displacement_field_uC_per_cm2": -81.0, "strain_across_the_film_percent": -0.2}, "r²SCAN+rVV10_cation_planes_from_the_bottom": {"height_A": [0.0, 1.95, 4.24, 6.15, 8.48, 10.39, 12.73, 14.64, 16.97, 18.89, 21.22, 23.13, 25.47, 27.37, 29.69, 31.65], "cations'_offset_above_their_layer's_anions_A": [-0.38, -0.41, -0.35, -0.46, -0.34, -0.46, -0.35, -0.46, -0.35, -0.46, -0.34, -0.46, -0.34, -0.44, -0.38, -0.89], "that_offset_in_the_bulk_A": [-0.36, -0.48, -0.36, -0.48, -0.36, -0.48, -0.36, -0.48, -0.36, -0.48, -0.36, -0.48, -0.36, -0.48, -0.36, -0.48], "states_at_the_Fermi_level_per_eV_and_cation": [0.14, 0.016, 0.0046, 0.00042, 0.00016, 1.4e-05, 8.2e-06, 1.5e-06, 1.2e-06, 8.4e-06, 1.9e-05, 0.00012, 0.00072, 0.0037, 0.028, 0.13], "cations'_mean_Bader_charge_e": [2.26, 1.39, 2.46, 1.4, 2.46, 1.4, 2.46, 1.4, 2.46, 1.4, 2.46, 1.4, 2.46, 1.39, 2.43, 1.28]}, "r²SCAN+rVV10_interfaces": {"bottom": {"outermost_cations_to_the_electrode's_first_plane_A": 2.32, "that_plane's_buckling_A": 0.6, "outermost_non-metals'_heights_beyond_those_cations_A": {"O": [-0.55, -0.47, -0.36, -0.13]}, "contacts_from_the_film_to_the_electrode": [{"pair": "O–Rh", "per_nm2": 3.1, "shortest_and_mean_A": [2.09, 2.09]}, {"pair": "Zr–Rh", "per_nm2": 15.7, "shortest_and_mean_A": [2.57, 3.25]}, {"pair": "Ti–Rh", "per_nm2": 12.6, "shortest_and_mean_A": [2.7, 2.88]}], "Bader_charge_of_the_electrode's_nearer_half_e_per_nm2": -1.74, "outermost_non-metals'_mean_Bader_charges_e": {"O": -1.25}, "search": "PET-MAD relaxed 2 structures, and DFT tried 2. In J/m² over the chosen one, as the mean of both polarities, they had 0.05, 0.00 in r²SCAN+rVV10, roughly, and -0.01, 0.00 on PET-MAD."}, "top": {"outermost_cations_to_the_electrode's_first_plane_A": 2.63, "that_plane's_buckling_A": 0.52, "outermost_non-metals'_heights_beyond_those_cations_A": {"O": [0.29, 1.48]}, "contacts_from_the_film_to_the_electrode": [{"pair": "O–Rh", "per_nm2": 15.7, "shortest_and_mean_A": [1.97, 2.14]}, {"pair": "Pb–Rh", "per_nm2": 12.6, "shortest_and_mean_A": [2.96, 3.01]}], "this_face_has_reacted": "The electrode took 1 of the film's O in each cell, against 2 of its cations in a plane.", "Bader_charge_of_the_electrode's_nearer_half_e_per_nm2": 1.94, "outermost_non-metals'_mean_Bader_charges_e": {"O": -1.06}, "search": "PET-MAD relaxed 2 structures, and DFT tried 2. In J/m² over the chosen one, as the mean of both polarities, they had 0.00, 0.18 in r²SCAN+rVV10, roughly, and 0.00, 0.20 on PET-MAD."}}, "r²SCAN+rVV10_structure": {"formula": "O48Pb16Ti8Zr8Rh25", "cell_A": [[5.64, 0.0, 0.0], [0.0, 5.64, 0.0], [-1.128, 2.256, 44.736]], "only_these_atoms_are_printed": "those from 0.7 Å inside the outermost cations' planes to 3.7 Å outside", "atoms_x_y_z_A": "Rh 2.99 5.57 -2.52; Rh 4.15 3.33 -2.39; Rh 1.86 2.22 -2.38; Rh 5.24 1.06 -2.37; Rh 0.76 4.48 -1.93; Ti 5.51 2.78 -0.03; Zr 2.77 0.05 0.03; O 1.09 4.37 0.13; O 1.38 1.63 0.36; O 4.08 4.10 0.47; O 4.25 1.41 0.55; Pb 0.06 0.00 31.65; Pb 2.80 2.79 31.65; O 2.72 0.08 31.94; O 0.11 2.77 33.13; Rh 2.95 5.56 33.89; Rh 4.09 3.36 34.33; Rh 5.18 1.06 34.37; Rh 0.75 4.45 34.38; Rh 1.85 2.14 34.41"}}, "notes_on_the_results": {"doubts": ["With the film polarised downwards, the top face reacted in the search and isn't abrupt, as the electrode took 1 of the film's O in each cell, against 2 of its cations in a plane."]}, "run_times": ["r²SCAN+rVV10 relaxation of the film's bulk crystal in VASP (10 atoms): 1,257 s on 32 vCPUs (AMD EPYC).", "r²SCAN+rVV10, PBEsol, LDA, RPBE, TASK band edges of the film's bulk crystal in VASP (10 atoms): 85 s on 32 vCPUs (Intel Xeon).", "r²SCAN+rVV10, HSE06 band edges of the film's bulk crystal in VASP (10 atoms): 693 s on 32 vCPUs (Intel Xeon).", "r²SCAN+rVV10 Berry phases and PBEsol optical permittivity of the film's bulk crystal in VASP (10 atoms): 936 s on 32 vCPUs (AMD EPYC).", "r²SCAN+rVV10 relaxation of an electrode's bulk crystal in VASP (4 atoms): 387 s on 16 vCPUs (AMD EPYC).", "search for an interface's structure with the learned potential PET-MAD, 4 runs (59 to 61 atoms): 36 to 44 s each on 8 vCPUs (AMD EPYC).", "first relaxation of a capacitor with the learned potential PET-MAD, 6 runs (69 to 105 atoms): 12 to 23 s each on 8 vCPUs (AMD EPYC).", "r²SCAN+rVV10 relaxation of a capacitor in VASP, with steps from PET-MAD, 7 runs (69 to 105 atoms): 2,138 to 10,878 s each on 32 vCPUs (AMD EPYC, Intel Xeon).", "r²SCAN+rVV10 single point of a capacitor in VASP, with Bader charges by critic2, 2 runs (105 atoms): 1,796 to 2,406 s each on 32 vCPUs (AMD EPYC).", "PBEsol, LDA, RPBE single points of a capacitor in VASP, 2 runs (105 atoms): 1,930 to 2,153 s each on 32 vCPUs (AMD EPYC).", "PBEsol single point of a capacitor in VASP, 2 runs (105 atoms): 2,783 to 3,243 s each on 32 vCPUs (AMD EPYC, Intel Xeon).", "r²SCAN+rVV10 single point of a capacitor with spin in VASP, with no result as it stopped with an error: 821 s on 32 vCPUs (AMD EPYC).", "r²SCAN+rVV10 single point of a capacitor with spin in VASP, with no result as it ran out of memory, 2 runs: 573 to 824 s each on 32 vCPUs (AMD EPYC, Intel Xeon).", "r²SCAN+rVV10 single point of a capacitor with spin in VASP, 2 runs (105 atoms): 4,990 to 7,434 s each on 60 vCPUs (AMD EPYC, Intel Xeon).", "TASK single point of a capacitor in VASP, 2 runs (105 atoms): 2,459 to 2,876 s each on 32 vCPUs (AMD EPYC, Intel Xeon).", "r²SCAN+rVV10 band edges and Berry phase of a crystal that repeats the film's middle in VASP, 2 runs (10 atoms): 85 to 135 s each on 32 vCPUs (AMD EPYC)."]}